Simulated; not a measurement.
{"formula": "Ti3V3Pd2", "space_group": "R32", "property": "electric field gradients and quadrupole couplings", "method": {"name": "r²SCAN", "program": "our DFT code", "known_error": "In our tests on 74 crystals, none a known magnet or with a U, 83 quadrupole couplings lay typically 10% from the measured ones, but small ones can be far off, and in four salts with nearly degenerate d orbitals Fe's Mössbauer splittings were mostly 1.6 to 3 times too large."}, "notes": ["The gradients are for atoms at rest. Vzz is the tensor's principal value of largest size. A coupling is the size of eQVzz/h, for the isotope's tabulated quadrupole moment Q (Stone, IAEA, INDC(NDS)-0833, 2021).", "The gradient at Pd is what is left of large parts that cancel. In our repeats of gradients over 0.3 × 10²¹ V/m² that passed our other checks, our DFT code's and VASP's sizes differed by over a quarter at 3 of 36 sites of Pd and 12 of 55 of Pt.", "The gradients are those of the magnetic state, whose order, uneven filling of the orbitals or slight distortion can give a site a gradient or an asymmetry that the structure's symmetry forbids. Where it makes a site's atoms differ, the largest is given. An NQR line leaves out the hyperfine field of that order, which would split it."], "caution": "Some of these results are doubtful; see the notes after them.", "values": {"sites": {"Ti": {"Vzz_1e21_V_per_m2": 3.74, "asymmetry": 0.16, "isotope": "49Ti", "quadrupole_coupling_size_MHz": 22.4, "highest_NQR_line_MHz": 4.78}, "V": {"Vzz_1e21_V_per_m2": 4.36, "asymmetry": 0.1, "Vzz_axis": "towards a neighbouring Ti", "isotope": "51V", "quadrupole_coupling_size_MHz": 5.48, "highest_NQR_line_MHz": 1.17}, "Pd": {"Vzz_1e21_V_per_m2": 0.76, "asymmetry": 0.0, "isotope": "105Pd", "quadrupole_coupling_size_MHz": 12.2, "highest_NQR_line_MHz": 3.65}}}, "structure": {"cell": {"a": 6.989, "c": 8.537}, "sites": [["Ti", "9d", 0.7446, 0, 0], ["V", "9e", 0.2439, 0, 0.5], ["Pd", "6c", 0, 0, 0.2458]], "relaxed_in": "r²SCAN", "starting_structure": "a calculated one from the Open Quantum Materials Database"}, "ground_state": {"method": "r²SCAN", "program": "our DFT code", "energy_above_hull_meV_per_atom": 51, "magnetic_order": "antiferromagnetic"}, "notes_on_the_results": {"notes": ["Among the atoms of V, Vzz lies along 3 different directions.", "By Löwdin's projections, V's d orbitals hold 3.94 electrons, and dxy + dx²−y² − (dxz + dyz)/2 − dz² is −0.26, with z along the axis of Vzz. These counts move charge from anions to cations, so they compare only between sites with like neighbours, and to about 0.03 electron. A positive imbalance makes Vzz more positive, but uneven p orbitals, which aren't counted, often outweigh it.", "At Ti and Pd, a coarser mesh of k-points may change the gradient by up to a quarter, or by 0.04 × 10²¹ V/m² where it is small.", "The remaining notes are on the crystal's structure and ground state.", "Only some starts reach its moments, and DFT often gives such a metal moments that the real one lacks, so this one's may not be real."]}, "run_times": {"this_property": ["Our DFT code, r²SCAN single point with electric field gradients, 2 runs (16 atoms, spin-polarised): 34 s (7×7×7 k-mesh) and 72 s (9×9×9 k-mesh) on 16 vCPUs (AMD EPYC).", "Our DFT code, r²SCAN single point (16 atoms, 7×7×7 k-mesh, spin-polarised): 47 s on 16 vCPUs (AMD EPYC).", "Together these used 41 vCPU-minutes."]}}